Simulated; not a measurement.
{"material": "amorphous SiO₂/largely crystalline HfO₂ with an oxide layer of U, at 10.9×10¹⁴ cations/cm²", "family": "thinner and thicker dipole layers between amorphous silica and largely crystalline hafnia", "design": {"dopant": "U", "codopant": null, "share": 50, "cations": 12}, "added_cations_1e14_per_cm2": {"U": 10.88}, "method": "Learned potentials made this structure. NEP89 quenched the two films, and PET-MAD relaxed them, and then, with every mass set to 25 u, melted the middle of the stack at 5000 K, held it at 3200 K for 4.5 ps, cooled it to 1400 K in 9 ps and then to 100 K, and relaxed it. r²SCAN at 500 eV (PAW, Γ point, dipole correction) then relaxed it for up to 12 steps, towards 0.12 eV/Å. Atoms tagged 0 stayed where the potentials put them, and those tagged 2 moved as one body. The undoped stacks' and crystalline oxides' values were calculated beforehand in the DFT code, with the same PAW files. A threshold shift is the vacuum step of a blank, which is the same stack with a layer of HfO₂, less this stack's. The blank's layer has as many cations as this one. What HSE06 adds to the blank is taken from a blank with eight. No cell was tested for whether bonds still join the silica to the hafnia.", "check_against_measurements": "At this dose the method failed its check. With La, Al and Y, mean shifts from the blank were 0.37 V off, where predicting no shift gives 0.29, though the three came out in the measured order. From the stack with no layer, which wasn't the check's zero, they were 0.20 V off. The measured values were interpolated or scaled from other doses, and the other elements and quantities are unchecked at this one. No measured shift was compared for U.", "limits": "There is no silicon channel, gate metal or fixed charge, and the layer was put at the interface by hand. The potentials have no explicit long-range electrostatics. PET-MAD's energies favour large dipoles more than r²SCAN's do, so it probably exaggerates differences between layers. The slab's free faces can set its gap. The melt's height is fixed by an assumed volume for each oxide, which the added thickness mostly repeats.", "note": "This is one small glass. Its step scatters from glass to glass by 0.6 to 1.2 V, depending on the layer, so only the mean of many is a prediction. A state's shares are as the DFT code divides it among the atoms, and another division would give other shares.", "zero_of_the_shifts": "The blank only adds HfO₂ to HfO₂, which should shift nothing, yet its vacuum step lies 0.41 ± 0.05 V from that of the stack with no layer, for an unknown cause. So the zero of these shifts is unsure by about that much, and those from the blank were mostly more negative than the measured ones. This layer's mean shift is negative from the blank and positive from the stack with no layer, so the calculation doesn't show which way it moves a threshold.", "threshold_shift_of_all_cells_V": {"mean": -0.301, "standard_error": 0.068, "cells": 117, "mean_from_the_stack_with_no_layer": 0.096}, "r2SCAN": {"vacuum_step_hafnia_less_silica_eV": -2.533, "slab_gap_eV": 0.989, "highest_filled_state_shares": {"Si": 0.04, "O": 0.95, "Hf": 0.0, "U": 0.01}, "lowest_empty_state_shares": {"Si": 0.0, "O": 0.1, "Hf": 0.0, "U": 0.89}, "threshold_shift_V": 0.779, "largest_force_left_eV_per_angstrom": 0.951, "dopants": {"U": {"effective_coordination_number": 4.19, "oxygen_bond_angstrom": 1.993, "share_of_its_oxygens_on_Si": 0.28, "share_of_its_oxygens_on_Hf": 0.28}}, "Si_O_Si_bridges": 42, "oxygens_on_one_Si": 13, "O_O_bonds": 0}, "structure_from_the_learned_potentials": {"cell_angstrom": [10.5, 10.5, 33.0], "elements": "Si O O O O O O O O O Si O Si O O Si Si Si O O O O Si O O O O O Si O O Si O O O Si Si O O O O O O O O Si O Si O O Si Si Si O Si Si Si Si O O Si O O Si O O O Si O O Si O O O Hf Hf Hf O O Hf Hf O O O O Hf O O O Hf O O Hf O O O Hf O O Hf Hf Hf O Hf O O O O Hf O Hf O O O Hf Hf O O O O Hf O Hf O Hf O O O O Hf O O O O O O O Hf O O O O Hf Hf O U O O O U O O O O U O O O O O O O O O O O U U U O O O O O O U O O O O O U U O O O O O O U U U", "tags": "101111111000101100001001001001001111110001001000101111111000110011000111211211111111222211121212121221211221222221112122212122121222112111211222111111111111111111111111111111111111111111111111", "positions_angstrom": [[2.975, 5.248, 14.751], [1.604, 3.578, 8.786], [8.807, 1.714, 9.817], [2.279, 1.379, 10.128], [6.406, 5.332, 11.796], [8.55, 9.69, 9.945], [5.67, 0.13, 11.77], [7.859, 6.708, 10.196], [6.324, 7.96, 11.929], [5.848, 6.997, 9.149], [1.526, 3.075, 7.253], [8.261, 9.441, 5.522], [8.107, 2.472, 11.062], [1.726, 1.472, 7.188], [1.999, 6.152, 17.319], [10.267, 4.2, 11.708], [8.939, 3.014, 6.168], [4.393, 4.19, 7.195], [9.164, 0.213, 7.645], [5.529, 4.785, 6.137], [1.428, 7.666, 12.493], [5.599, 0.946, 6.351], [9.341, 0.075, 6.028], [8.872, 9.125, 12.386], [7.541, 5.536, 7.707], [2.897, 3.779, 6.59], [2.529, 6.812, 14.65], [0.413, 10.182, 5.766], [8.28, 0.438, 8.966], [0.056, 5.739, 11.536], [4.138, 5.215, 8.428], [7.196, 8.347, 6.154], [1.005, 3.288, 11.277], [6.613, 7.405, 21.832], [2.721, 9.357, 10.313], [2.012, 0.099, 11.083], [3.03, 9.183, 8.752], [4.514, 2.077, 13.059], [1.435, 9.415, 8.006], [3.192, 10.084, 6.118], [8.231, 4.339, 5.465], [8.394, 1.695, 12.451], [5.116, 2.912, 7.891], [6.744, 0.899, 8.681], [0.009, 8.025, 10.373], [7.1, 5.345, 6.147], [7.702, 2.66, 7.192], [7.386, 6.855, 8.65], [3.448, 7.676, 8.457], [7.171, 6.848, 5.467], [2.167, 2.996, 10.209], [3.653, 6.391, 9.458], [1.126, 7.424, 14.073], [6.495, 2.784, 10.984], [0.045, 4.692, 14.63], [6.184, 6.699, 10.804], [9.729, 9.296, 11.007], [1.708, 10.411, 6.749], [7.702, 8.119, 7.684], [9.097, 1.572, 5.377], [4.435, 0.453, 12.803], [7.396, 2.426, 16.573], [4.488, 10.1, 8.347], [6.295, 1.896, 7.489], [2.111, 6.318, 10.098], [0.42, 10.394, 11.288], [5.653, 8.899, 6.172], [4.717, 10.113, 6.738], [10.487, 3.394, 6.679], [3.588, 3.571, 10.745], [0.994, 6.951, 11.079], [3.861, 4.802, 13.458], [4.704, 5.948, 27.623], [1.126, 5.978, 23.931], [5.169, 5.958, 22.328], [6.142, 9.451, 26.096], [10.458, 9.377, 22.22], [8.862, 1.57, 19.249], [6.476, 9.371, 23.71], [7.851, 0.635, 23.382], [2.491, 7.572, 23.517], [10.446, 5.884, 20.012], [6.399, 4.163, 22.109], [6.411, 6.035, 23.992], [2.262, 5.95, 27.572], [0.892, 2.45, 26.091], [9.954, 9.45, 27.623], [5.028, 0.701, 25.805], [3.657, 5.875, 23.781], [2.023, 0.653, 20.057], [6.3, 0.957, 21.897], [10.277, 7.7, 25.808], [5.112, 2.574, 22.322], [5.029, 7.699, 25.81], [1.258, 7.64, 21.931], [10.278, 4.201, 25.807], [2.311, 0.922, 23.563], [2.262, 2.45, 27.564], [3.908, 4.284, 21.871], [8.808, 4.198, 27.2], [6.145, 2.45, 26.101], [7.856, 3.996, 23.517], [9.954, 5.949, 27.623], [7.844, 7.646, 23.451], [0.414, 9.659, 20.015], [5.028, 4.199, 25.809], [2.304, 0.698, 25.609], [3.978, 10.327, 23.074], [0.893, 5.951, 26.097], [2.262, 9.454, 27.57], [3.556, 4.197, 27.197], [7.513, 2.452, 27.579], [7.556, 4.195, 25.616], [5.746, 5.499, 17.794], [2.629, 3.764, 20.282], [10.447, 5.988, 22.122], [7.556, 0.705, 25.616], [1.187, 2.547, 24.021], [7.555, 7.7, 25.615], [4.703, 9.449, 27.62], [3.556, 0.698, 27.195], [6.351, 2.426, 24.004], [6.142, 5.948, 26.099], [8.708, 8.322, 19.369], [3.557, 7.698, 27.198], [7.513, 9.453, 27.57], [6.539, 9.374, 20.257], [2.306, 4.201, 25.611], [1.366, 9.408, 23.928], [8.807, 7.699, 27.199], [9.956, 2.448, 27.62], [10.277, 0.699, 25.805], [1.618, 4.352, 14.923], [10.089, 3.847, 13.289], [4.703, 2.447, 27.623], [4.08, 7.8, 22.283], [8.861, 2.311, 23.482], [2.462, 4.192, 23.521], [7.513, 5.951, 27.572], [6.909, 3.447, 13.932], [9.278, 7.686, 21.978], [2.305, 7.699, 25.614], [0.893, 9.45, 26.095], [8.808, 0.699, 27.2], [8.842, 0.023, 21.52], [0.816, 7.493, 18.714], [0.552, 8.726, 14.86], [7.404, 0.259, 14.44], [7.043, 3.475, 19.065], [3.801, 5.837, 17.958], [3.76, 9.23, 16.494], [4.964, 9.934, 13.964], [9.652, 1.218, 15.141], [5.087, 6.143, 20.212], [8.687, 10.216, 19.354], [10.361, 10.004, 17.383], [2.454, 8.292, 18.779], [2.87, 0.207, 12.453], [2.717, 0.713, 18.194], [9.065, 9.48, 23.782], [1.352, 4.437, 21.842], [10.479, 6.282, 14.338], [1.096, 2.548, 19.784], [10.017, 7.316, 17.388], [3.434, 1.956, 21.008], [8.86, 3.898, 11.022], [5.872, 2.981, 17.677], [6.682, 7.086, 19.382], [9.462, 3.86, 19.654], [3.766, 9.929, 20.319], [5.391, 8.072, 18.384], [1.205, 0.541, 21.97], [5.588, 0.892, 18.749], [3.962, 3.721, 18.682], [3.681, 2.497, 23.709], [8.363, 2.416, 14.537], [8.148, 8.347, 14.927], [8.936, 5.744, 23.505], [2.596, 5.717, 19.632], [9.393, 4.095, 15.559], [9.869, 4.014, 17.965], [4.465, 10.289, 17.728], [5.219, 9.562, 21.732], [7.897, 5.774, 19.785], [3.973, 5.054, 16.019], [9.146, 4.032, 21.49], [7.835, 9.846, 17.414], [4.751, 1.977, 16.566], [4.482, 6.387, 10.873], [9.328, 9.34, 15.972], [6.899, 9.478, 13.09], [5.164, 3.817, 12.187]]}, "structure_after_r2SCAN": {"cell_angstrom": [10.5, 10.5, 33.0], "elements": "Si O O O O O O O O O Si O Si O O Si Si Si O O O O Si O O O O O Si O O Si O O O Si Si O O O O O O O O Si O Si O O Si Si Si O Si Si Si Si O O Si O O Si O O O Si O O Si O O O Hf Hf Hf O O Hf Hf O O O O Hf O O O Hf O O Hf O O O Hf O O Hf Hf Hf O Hf O O O O Hf O Hf O O O Hf Hf O O O O Hf O Hf O Hf O O O O Hf O O O O O O O Hf O O O O Hf Hf O U O O O U O O O O U O O O O O O O O O O O U U U O O O O O O U O O O O O U U O O O O O O U U U", "tags": "101111111000101100001001001001001111110001001000101111111000110011000111211211111111222211121212121221211221222221112122212122121222112111211222111111111111111111111111111111111111111111111111", "positions_angstrom": [[3.078, 5.218, 14.864], [1.604, 3.578, 8.786], [8.81, 1.728, 9.8], [2.282, 1.368, 10.059], [6.509, 5.364, 11.89], [8.568, 9.703, 9.964], [5.704, 0.151, 11.72], [7.882, 6.698, 10.189], [6.327, 7.971, 11.921], [5.848, 6.997, 9.149], [1.526, 3.075, 7.253], [8.261, 9.441, 5.522], [8.148, 2.496, 11.05], [1.726, 1.472, 7.188], [2.53, 7.275, 17.241], [10.322, 4.186, 11.719], [8.939, 3.014, 6.168], [4.393, 4.19, 7.195], [9.164, 0.213, 7.645], [5.529, 4.785, 6.137], [1.477, 7.659, 12.508], [5.599, 0.946, 6.351], [9.341, 0.075, 6.028], [8.888, 9.156, 12.406], [7.541, 5.536, 7.707], [2.897, 3.779, 6.59], [2.611, 6.754, 14.624], [0.413, 10.182, 5.766], [8.28, 0.438, 8.966], [0.139, 5.719, 11.561], [4.138, 5.215, 8.428], [7.196, 8.347, 6.154], [1.035, 3.247, 11.282], [6.554, 7.772, 21.891], [2.726, 9.359, 10.317], [2.024, 0.12, 11.052], [3.034, 9.192, 8.746], [4.648, 2.116, 13.048], [1.435, 9.415, 8.006], [3.192, 10.084, 6.118], [8.231, 4.339, 5.465], [8.457, 1.706, 12.432], [5.116, 2.912, 7.891], [6.744, 0.899, 8.681], [0.024, 8.017, 10.414], [7.1, 5.345, 6.147], [7.702, 2.66, 7.192], [7.386, 6.855, 8.65], [3.47, 7.683, 8.484], [7.171, 6.848, 5.467], [2.174, 2.975, 10.187], [3.718, 6.392, 9.457], [1.205, 7.36, 14.074], [6.53, 2.83, 10.986], [0.152, 4.624, 14.656], [6.255, 6.691, 10.822], [9.749, 9.306, 11.016], [1.708, 10.411, 6.749], [7.702, 8.119, 7.684], [9.097, 1.572, 5.377], [4.464, 0.508, 12.744], [7.282, 2.624, 16.546], [4.488, 10.1, 8.347], [6.295, 1.896, 7.489], [2.195, 6.342, 10.152], [0.439, 10.403, 11.289], [5.653, 8.899, 6.172], [4.717, 10.113, 6.738], [10.487, 3.394, 6.679], [3.587, 3.545, 10.771], [1.041, 6.953, 11.092], [4.051, 4.767, 13.636], [4.678, 6.29, 27.721], [1.078, 6.294, 24.03], [5.109, 6.291, 22.401], [6.116, 9.793, 26.195], [10.414, 9.728, 22.332], [8.986, 1.86, 19.316], [6.423, 9.714, 23.771], [7.828, 1.005, 23.476], [2.423, 7.91, 23.633], [10.351, 6.208, 20.111], [6.321, 4.5, 22.209], [6.362, 6.397, 24.06], [2.236, 6.292, 27.67], [0.866, 2.792, 26.189], [9.928, 9.792, 27.721], [5.002, 1.043, 25.903], [3.618, 6.214, 23.839], [1.952, 1.04, 20.159], [6.291, 1.28, 21.94], [10.25, 8.042, 25.907], [5.043, 2.88, 22.404], [5.003, 8.041, 25.908], [1.178, 7.989, 22.086], [10.252, 4.543, 25.905], [2.287, 1.282, 23.678], [2.236, 2.793, 27.663], [3.866, 4.633, 21.915], [8.782, 4.541, 27.298], [6.119, 2.792, 26.2], [7.805, 4.34, 23.593], [9.928, 6.292, 27.721], [7.823, 7.973, 23.55], [0.291, 10.103, 20.139], [5.002, 4.541, 25.907], [2.278, 1.04, 25.708], [4.027, 10.902, 23.13], [0.867, 6.293, 26.195], [2.236, 9.796, 27.668], [3.53, 4.54, 27.295], [7.487, 2.795, 27.677], [7.53, 4.538, 25.714], [5.899, 5.927, 17.833], [2.628, 4.114, 20.318], [10.387, 6.336, 22.195], [7.53, 1.047, 25.714], [1.15, 2.9, 24.099], [7.529, 8.042, 25.713], [4.677, 9.791, 27.719], [3.53, 1.04, 27.293], [6.323, 2.736, 24.076], [6.116, 6.291, 26.197], [8.763, 8.564, 19.334], [3.531, 8.04, 27.296], [7.486, 9.795, 27.668], [6.643, 9.645, 20.171], [2.28, 4.544, 25.709], [1.353, 9.762, 24.042], [8.781, 8.041, 27.297], [9.93, 2.791, 27.718], [10.25, 1.041, 25.903], [1.724, 4.308, 14.975], [10.169, 3.822, 13.304], [4.677, 2.789, 27.722], [4.05, 8.223, 22.472], [8.834, 2.668, 23.582], [2.399, 4.547, 23.593], [7.487, 6.293, 27.67], [7.042, 3.507, 13.892], [9.208, 8.039, 22.058], [2.279, 8.042, 25.713], [0.867, 9.792, 26.193], [8.782, 1.042, 27.298], [8.769, 0.353, 21.642], [0.845, 7.773, 18.66], [0.644, 8.681, 14.852], [7.267, 0.398, 14.354], [7.188, 3.771, 19.021], [3.994, 6.291, 18.059], [3.748, 9.68, 16.557], [4.947, 9.928, 13.879], [9.66, 1.134, 15.158], [4.953, 6.597, 20.25], [8.714, 10.52, 19.45], [10.726, 9.791, 17.465], [2.255, 8.443, 19.54], [2.896, 0.318, 12.404], [2.752, 0.862, 18.369], [9.023, 9.818, 23.902], [1.348, 4.826, 21.866], [10.566, 6.221, 14.382], [1.132, 2.87, 19.829], [10.14, 7.293, 17.37], [3.401, 2.293, 21.065], [8.913, 3.914, 11.03], [5.875, 3.313, 17.682], [6.727, 7.562, 19.545], [9.376, 4.245, 19.732], [3.924, 10.257, 20.479], [5.291, 8.371, 18.37], [1.206, 0.852, 22.087], [5.697, 1.292, 18.801], [4.204, 4.107, 18.876], [3.638, 2.9, 23.808], [8.398, 2.406, 14.53], [8.196, 8.524, 15.025], [8.884, 6.096, 23.601], [2.291, 5.804, 19.227], [9.542, 3.97, 15.599], [9.832, 4.445, 18.059], [4.56, 10.642, 17.787], [5.237, 9.901, 21.877], [7.786, 6.09, 19.93], [3.937, 5.125, 16.25], [9.078, 4.393, 21.596], [8.134, 10.2, 17.398], [4.655, 2.16, 16.707], [4.574, 6.232, 10.884], [9.537, 9.357, 16.031], [6.907, 9.517, 13.064], [5.189, 3.889, 12.134]]}, "run_times": ["melt and quench of 2 cells with the learned potential PET-MAD, 64 runs (192 atoms): 3,184 to 7,906 s each on 4 vCPUs (AMD EPYC, Intel Xeon).", "r²SCAN relaxation, 128 runs (192 atoms): 1,016 to 10,690 s each on 16 vCPUs (AMD EPYC, Intel Xeon).", "HSE06 single point, 4 runs (192 atoms): 844 to 1,442 s each on 16 vCPUs (AMD EPYC)."]}